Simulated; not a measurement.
{"formula": "Y6SiSe2S3", "space_group": "C2/m", "property": "orbital make-up of the electronic states", "method": {"name": "r²SCAN, with Löwdin's projections of the states", "program": "our DFT code", "known_error": "In our tests on 61 crystals, our DFT code and VASP agreed within 0.05 eV on a centre and 1 point on a share nine times in ten, but another choice of orbitals often changes a share by 10 to 60% of itself, and typically moves a centre by 0.1 eV, or by 0.3 for an early metal's d and 0.7 for a metal's p."}, "notes": ["Our DFT code projects the states on free atoms' orbitals, made orthogonal by Löwdin's method, and our own script averages over energy, so counts and shares are approximate.", "A shell's centre is the mean energy of the middle 80% of its filled states, over all its element's atoms, and its marks are the means around their 10% and 90% points. Its count includes its share of the bonds, so a formally empty shell has one too.", "Energies are from the Fermi level, and states are counted down to −17 eV. A shell may have gaps between its marks, so its centre is a mean and needn't be a level. Weight in a distant band can pull a mark far out, and the centre too.", "Densities of states are of both spins, and are converged to about 5%, except beside narrow peaks and in dips. Those at the Fermi level are averaged over about 0.1 eV, so beside a steep edge they take in its tail.", "The rest of the states lies in shells that aren't named, such as most elements' outer s, or in no orbital, as between the atoms. Most metals' empty p shells aren't projected on, so their neighbours' counts and shares take in part of that weight.", "The d shell of Y is wide enough to take in part of the neighbours' states, so its weight in the filled states and at the Fermi level can be too high.", "These states are calculated without spin–orbit coupling, which would split Se 4p."], "values": {"filled_shells": {"Y 4d": {"electrons_per_atom": 2.1, "centre_eV": null, "lower_mark_eV": null, "upper_mark_eV": -0.4}, "Si 3p": {"electrons_per_atom": 3.2, "centre_eV": -2.23, "lower_mark_eV": -3.5, "upper_mark_eV": -1.8}, "Se 4p": {"electrons_per_atom": 4.6, "centre_eV": -4.9, "lower_mark_eV": -6.1, "upper_mark_eV": -4.0}, "S 3p": {"electrons_per_atom": 4.7, "centre_eV": -5.41, "lower_mark_eV": -6.3, "upper_mark_eV": -4.4}}, "states_at_the_fermi_level_per_eV_per_atom": 0.34, "mean_states_per_eV_per_atom_in_ranges_from_the_fermi_level": {"−1.5 to 0 eV": 0.21, "−0.3 to 0 eV": 0.34, "0 to 0.3 eV": 0.37, "0 to 1.5 eV": 0.54}, "shares_at_the_fermi_level_percent": {"Y 4d": 83, "S 3p": 4, "Se 4p": 3, "Si 3p": 3, "the rest": 7}, "states_at_the_fermi_level_per_eV_per_atom_of_its_element": {"Y 4d": 0.57, "Si 3p": 0.1, "Se 4p": 0.068, "S 3p": 0.053}}, "structure": {"cell": {"a": 6.964, "b": 12.059, "c": 6.908, "beta": 109.57}, "sites": [["Y", "4i", 0.2337, 0, 0.7427], ["Y", "8j", 0.2455, 0.1598, 0.2576], ["Si", "2a", 0, 0, 0], ["Se", "4g", 0, 0.3336, 0], ["S", "2d", 0, 0.5, 0.5], ["S", "4h", 0, 0.1706, 0.5]], "relaxed_in": "r²SCAN", "starting_structure": "a calculated one from the Alexandria database"}, "ground_state": {"method": "r²SCAN", "program": "our DFT code", "energy_above_hull_meV_per_atom": 9, "magnetic_order": "none"}, "notes_on_the_results": {"notes": ["Part of Y 4d lies far down, among the s bands, which pull its lower mark down to −10.2 eV, and can pull its centre too, which comes out at −3.73 eV, so neither is given as a value.", "Within 1.5 eV of the Fermi level the density of states, per eV and atom and averaged over about 0.1 eV, is highest (0.78) at +1.45 eV. Within 1.5 eV of the Fermi level it is lowest (0.067) at the lower end of that range."]}, "run_times": {"this_property": ["Our DFT code, r²SCAN single point with density of states (12 atoms, 6×6×6 k-mesh, 1,440-point k-mesh for the density of states): 48 s on 16 vCPUs (AMD EPYC)."]}}